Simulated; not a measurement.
{"formula": "Zr4AlC3", "space_group": "P6_3/mmc", "property": "plasma frequency and Fermi velocity", "method": {"name": "r²SCAN", "program": "The DFT code and BoltzTraP2 26.3.1", "known_error": "In our tests on 28 metals, its plasma frequencies missed the measured ones by 13% in the median and were mostly too high, most of all in the magnets Fe and FeSn, at 1.7 and 2.6 times the measured."}, "notes": ["BoltzTraP2 interpolated the bands from 1355 irreducible k-points. The sums over the Fermi surface are at 300 K, without spin–orbit coupling. The plasma frequency is Drude's, unscreened. All electrons are taken to have one mean free path λ, which isn't calculated. Correlations that make electrons heavier are left out."], "structure": {"cell": {"a": 3.341, "c": 25.3}, "sites": [["Zr", "4e", 0, 0, 0.1562], ["Zr", "4f", "1/3", "2/3", 0.0519], ["Al", "2c", "1/3", "2/3", 0.25], ["C", "2a", 0, 0, 0], ["C", "4f", "1/3", "2/3", 0.61]], "relaxed_in": "r²SCAN", "starting_structure": "a calculated one, made by putting other elements into a structure from the Materials Project or the Crystallography Open Database and relaxing it with the learned potential PET-OMat"}, "values": {"plasma_frequency_eV": 3.09, "rms_fermi_velocity_1e5_m_per_s": 5.47, "resistivity_times_mean_free_path_1e-16_ohm_m2": 28.5, "lowest_plasma_frequency_eV": 1.66, "highest_plasma_frequency_eV": 3.6, "resistivity_times_mean_free_path_along_best_axis_1e-16_ohm_m2": 21.2, "resistivity_times_mean_free_path_along_worst_axis_1e-16_ohm_m2": 90.2}, "ground_state": {"method": "r²SCAN", "program": "dft", "energy_above_hull_meV_per_atom": 16, "magnetic_order": "none"}, "notes_on_the_results": {"notes": ["The plasma frequency is 3.60 eV in the ab plane and 1.66 along c, with a root mean square of 3.09.", "The resistivity times λ is 21.2 × 10⁻¹⁶ Ω m² in the ab plane and 90.2 along c, with a harmonic mean of 28.5."]}, "run_times": {"this_property": ["r²SCAN single point with band energies, 9 runs (16 atoms, 288 k-points): from 10 s (bands at 48 k-points) to 51 s (bands at 1,355 k-points) on 16 vCPUs (AMD EPYC), summing to 3.0 min.", "BoltzTraP2, band interpolation and Boltzmann transport, 5 runs (16 atoms, 6 bands): from 5 s (48 irreducible k-points) to 32 s (1,355 irreducible k-points) on 4 vCPUs (AMD EPYC), summing to 57 s.", "Together these used 52 vCPU-minutes."]}}